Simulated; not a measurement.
{"formula": "Ba2Cu2Cd2S5", "space_group": "C2/m", "property": "point defect", "of": {"defect": "Ba on Cd's site"}, "method": {"name": "r²SCAN supercell at one k-point, searched from several starting structures in PBEsol, corrected for its size, and set against HSE06's band edges", "program": "VASP 6.6.1, with our DFT code for the band edges and the permittivity, and pydefect 0.10.1 for the correction"}, "notes": ["Charges from +2 to −4 were calculated, in a supercell of 55 atoms whose images lie 10.1 Å apart. There, at one mean-value k-point, away from Γ, VASP relaxed 25 defect structures with PBEsol, and then, with r²SCAN, the best at each charge that the defect held. A relaxation stops, often at its first step in the second functional, once it is predicted to gain under 4 meV more in the first or 8 meV in the second, and that gain is counted. One that runs out of steps may have up to 50 meV left. The size correction (after Kumagai and Oba) uses a static permittivity of 11.6 to 19.9 by axis.", "An electron that might trap itself beside it wasn't sought. This Ba has its usual valence at a charge of 0, so at −2 the last electrons may be trapped on the host's atoms beside it. Only the nearest neighbours are listed, so longer bonds may be left out.", "The remaining notes are on the crystal's structure and ground state.", "r²SCAN puts Cu's and Ag's filled d levels too high, so such a compound's gap is typically 0.6 to 1.1 eV too narrow, and can close."], "caution": "Some of these results are doubtful; see the notes after them.", "values": {"stable_charges": null, "transition_levels": null, "formation_energy_with_fermi_level_at_valence_band_top_eV": null, "formation_energy_with_fermi_level_in_mid_gap_eV": null}, "structure": {"cell": {"a": 14.717, "b": 4.102, "c": 9.204, "beta": 113.58}, "sites": [["Ba", "4i", 0.3298, 0, 0.8038], ["Cu", "4i", 0.3759, 0, 0.4533], ["Cd", "4i", 0.0503, 0, 0.7572], ["S", "2a", 0, 0, 0], ["S", "4i", 0.1285, 0, 0.4409], ["S", "4i", 0.3369, 0, 0.1852]], "relaxed_in": "r²SCAN", "starting_structure": "a calculated one from the Open Quantum Materials Database"}, "ground_state": {"method": "r²SCAN", "program": "our DFT code", "energy_above_hull_meV_per_atom": 9, "magnetic_order": "none"}, "notes_on_the_results": {"notes": ["The band edges are HSE06's, by our DFT code, 2.2 eV apart. Aligned by the mean electrostatic potential, HSE06's valence-band top lies 0.61 eV below r²SCAN's, and its conduction-band bottom 0.09 eV above r²SCAN's, whose gap is 1.49 eV with the supercell's settings. Unless it is said below, a deep level stays put while those edges move, so its depth changes by that edge's shift.", "The defect's levels aren't settled, since at a charge of −4 the whole cell rearranged. Started from the same rearrangement, the perfect supercell gains nothing that matters in PBEsol, so the rearrangement is the defect's own, and reaches too far for this cell.", "The study goes on without counting those runs of the defect, so none of the numbers below is settled. As the Fermi level rises through the gap, the defect's charge goes from +1 to 0, then −2. (+1/0) lies 0.15 eV above the valence-band top and 2.04 eV below the conduction-band bottom: its hole traps itself on a single Cu (one with 4 S neighbours). That comes from the closed shell's own orbital, counted from the band edge, which avoids the self-interaction that spreads such a carrier. This level moves with that edge, so HSE06's shift is no part of its depth. In our tests a carrier that spreads this far over its neighbours came out 0.2 to 0.3 eV too deep in a cell of the usual size. This study doesn't try the perfect crystal, which may trap a hole as deeply by itself. (0/−2) lies 1.87 eV above the valence-band top and 0.32 eV below the conduction-band bottom. It takes more than one electron at once (negative U), and there the charge −1 lies 0.49 eV higher.", "At a charge of 0, it has 5 S at 2.94 to 3.19 Å and 4 Cu at 3.25 to 3.45 Å, where Cd had 4 S at 2.53 to 2.62 Å and 4 Cu at 3.29 to 3.59 Å, and lies 0.4 Å off the site, and one S atom has moved 0.7 Å away from the defect's site. At a charge of −2, it has 5 S at 2.94 to 3.23 Å and 4 Cu at 3.21 to 3.47 Å, where Cd had 4 S at 2.53 to 2.62 Å and 4 Cu at 3.29 to 3.59 Å, and lies 0.4 Å off the site, and 3 S atoms have moved 0.6 to 0.7 Å off their sites. At a charge of +1 the defect has the trapped hole. 47% of its orbital is on one Cu, with 8% on another Cu and 6% on one S nearby. The first Cu's 4 bonds to S, of 2.33 to 2.49 Å, shorten by between 0.01 and 0.14 Å.", "Formation energy, not settled: 1.34 eV with the Fermi level in mid-gap (1.19 eV at the valence-band top and 0.71 eV at the conduction-band bottom), under the conditions of growth that favour the defect most, with chemical potentials, counted from the elements at 0 K, of −4.21 eV for Ba and −0.89 eV for Cd, in equilibrium with solid CdS from the Materials Project and solid Ba₂CdS₃ from the Materials Project. These energies put the crystal 9 meV per atom above its competing phases of other formulas, which is within the functional's error, so it is taken as level with them, which narrows the chemical potentials' range or fixes them.", "At a charge of −2 the defect can capture a hole from the valence-band top, which frees 1.38 eV. Its luminescence isn't settled, since its levels aren't, so these numbers are only for information. The atoms then move, by 4.5 amu^½ Å in mass-weighted distance, and give 0.38 eV to phonons, so the emission peaks at 1.01 eV. Of that relaxation, 0.09 eV is the correction for the cell's size, mostly for the ions' polarisation beyond it. The motion and its forces are only those within the cell. By the forces that set off that motion, the phonons' mean energy is 20 meV, and so the Huang–Rhys factor is 19. That makes the band 0.20 eV wide at half its height in the cold, and 0.34 eV at 300 K. The two states' parabolas cross 0.67 eV up, which is the classical barrier to capture without light. Any error in HSE06's gap passes into these energies. This capture is at the level (−1/−2), 1.38 eV above the valence-band top and 0.81 eV below the conduction-band bottom. That isn't among the levels above, since the state at a charge of −1 misses being stable by 0.49 eV where it comes nearest. In that state, with one unpaired electron and 60% of the atoms' spin on two Cu and three S, it has 5 S at 2.92 to 3.20 Å and 4 Cu at 3.19 to 3.45 Å, where Cd had 4 S at 2.53 to 2.62 Å and 4 Cu at 3.29 to 3.59 Å, and lies 0.4 Å off the site, and one S atom has moved 0.8 Å away from the defect's site.", "At a charge of −2 and −4 at least one starting structure didn't settle, or rearranged the whole cell, and is left out.", "These further numbers aren't settled. Another state at a charge of −4 isn't counted, since the whole cell rearranged. If it is counted, then by r²SCAN's own states, at +2, 0, −1, −2, −3 and −4, without the trapped one, (−2/−4) lies 0.14 eV below the conduction-band bottom."], "on_the_method": {"known_error": "This sort of defect wasn't checked systematically, but donors' levels deeper than 0.1 eV were 0.4 eV from measured ones on average, and anion vacancies' 0.6 eV; formation energies were 0.5 eV off for Schottky and Frenkel pairs, nearly all in halides, and a like calculation of neutral oxygen vacancies was 0.8 eV off."}}, "run_times": {"this_property": ["Our DFT code, r²SCAN single point (11 atoms, 36 k-points): 12 s on 4 vCPUs (Intel Xeon).", "Our DFT code, HSE06 single point with band energies (11 atoms, 60 k-points, bands at 5 k-points): 3.1 min on 16 vCPUs (Intel Xeon).", "Our DFT code, r²SCAN single point with band energies (11 atoms, 108 k-points, bands at 4 k-points): 21 s on 4 vCPUs (Intel Xeon).", "Our DFT code, r²SCAN DFPT Γ-point phonons, permittivity and Born charges with their ground state (11 atoms, 108 k-points, further k-points of its own for the field's response): 80 s on 16 vCPUs (AMD EPYC).", "pydefect, finite-size charge corrections, 38 runs: 1 to 4 s each on 4 vCPUs, summing to 90 s.", "Its runs, timed or not, include those on the perfect crystal, and any on an element, but not those behind its hull of competing phases."]}}